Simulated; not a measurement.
{"material": "amorphous Hf₀.₇Ti₀.₃O₂ on GaN", "family": "amorphous insulators on GaN and silicon carbide", "design": {"channel": "GaN", "host": "Hf", "guest": "Ti", "share": 0.3, "nitrogen": 0}, "what": "one cell of amorphous Hf₀.₇Ti₀.₃O₂", "formula": "Hf23Ti10O66", "method": "Quenched from the melt with the learned potential PET-MAD, which also gave the vibrations, and relaxed with its cell in r²SCAN (our DFT code). The gap with vibrations is from one snapshot, so its difference from the gap at rest is noisy. A gap is at Γ. It passes over one filled level for every 20 anions, and up to as many empty ones that are spread over fewer than ten atoms. The optical permittivity is from r²SCAN in VASP.", "check_against_measurements": {"summary": "Barriers for holes were compared with 18 photoemission values from three groups, mostly of simple oxides on GaN. A change of insulator within one group's values was 0.63 eV off, against 1.03 eV for predicting no change, but among the metal oxides alone it was hardly better than predicting no change. Barriers for electrons failed the same check (1.6 eV off, no better than no change), and oxynitrides, the interface's own dipole and the other properties are unchecked.", "properties": {"barrier for holes": {"bar": "missed, with an error in a change of 0.63 eV, where 0.5 was allowed and predicting no change gives 1.03", "least_change_taken_as_resolved": "0.65 eV"}}, "failed": {"barrier for electrons": "an error in a change of 1.63 eV, against a bar of 0.50 and 1.60 for predicting no change"}}, "known_limit": "Against 12 measured cases on GaN and SiC, ten of this method's conduction edges were within about 0.8 eV, as often high as low. MgO's was about 3 eV too low, and that of an oxide of Al and Ti 1.5 eV too high. So a change in the barrier for electrons between insulators was no better than predicting none.", "caveats": ["By our own rule, a cell is partly crystallised if its cations' strongest Bragg peak is over half a perfect crystal's. Glassy ones have 0.15 to 0.4 of it, and some lie between.", "The hybrid's gaps of these glasses can miss those of real films by about 2 eV either way. Silica's is 9.9 eV against a measured 8.9 (Afanas'ev and Stesmans, 2000), and MgO's barriers on GaN are 2.3 eV for holes and 0.1 for electrons, against a measured 1.2 and 2.8 (Supardan and colleagues, 2019)."], "quench_ps": 13.8, "partly_crystallised": false, "density_g_cm3": 7.23, "optical_permittivity_zz": 4.315, "gap_ev": {"r2scan": 3.594, "hse06": 4.853, "dielectric_dependent_pbe0": 5.443, "dielectric_dependent_pbe0_with_vibrations": 5.119}, "cations": {"Hf": {"anions_around": 6.174, "median_bond_angstrom": 2.092}, "Ti": {"anions_around": 5.8, "median_bond_angstrom": 1.962}}, "largest_force_left_ev_angstrom": 0.055, "structure_from_learned_potential": {"lattice_angstrom": [[10.906, 0.0, 0.0], [0.0, 10.906, 0.0], [0.0, 0.0, 10.906]], "sites_fractional": [["O", 0.6828, 0.1087, 0.6135], ["Ti", 0.7245, 0.7925, 0.3337], ["O", 0.7625, 0.9678, 0.274], ["O", 0.2619, 0.0893, 0.8078], ["Hf", 0.1536, 0.156, 0.9557], ["Ti", 0.1393, 0.4004, 0.3495], ["O", 0.7186, 0.3919, 0.6591], ["Hf", 0.234, 0.0899, 0.3007], ["O", 0.6089, 0.134, 0.379], ["O", 0.7465, 0.4358, 0.3783], ["Hf", 0.8795, 0.1132, 0.1852], ["O", 0.5636, 0.9298, 0.9429], ["O", 0.5965, 0.8271, 0.2181], ["O", 0.6529, 0.5597, 0.1676], ["O", 0.1878, 0.0787, 0.1214], ["Hf", 0.7574, 0.0483, 0.4508], ["Hf", 0.7679, 0.5013, 0.8108], ["Hf", 0.6657, 0.5212, 0.5259], ["O", 0.8848, 0.4818, 0.1788], ["Hf", 0.6144, 0.0105, 0.7624], ["O", 0.3679, 0.7667, 0.332], ["O", 0.83, 0.6314, 0.4992], ["O", 0.7674, 0.0524, 0.0377], ["Hf", 0.9087, 0.5436, 0.3557], ["O", 0.0394, 0.0304, 0.8857], ["O", 0.6893, 0.8373, 0.7667], ["O", 0.7473, 0.8642, 0.4957], ["O", 0.1953, 0.7223, 0.1569], ["O", 0.442, 0.0081, 0.6977], ["O", 0.4533, 0.2653, 0.5529], ["O", 0.6185, 0.6701, 0.3873], ["O", 0.557, 0.3546, 0.0679], ["Hf", 0.0102, 0.3998, 0.0603], ["O", 0.3004, 0.2763, 0.9796], ["O", 0.1542, 0.385, 0.182], ["O", 0.5276, 0.3632, 0.3003], ["O", 0.7558, 0.2614, 0.1621], ["O", 0.2666, 0.6726, 0.5311], ["O", 0.8959, 0.5445, 0.964], ["Ti", 0.3719, 0.4179, 0.5806], ["Hf", 0.0593, 0.9341, 0.6288], ["Hf", 0.5741, 0.7455, 0.9015], ["Hf", 0.8067, 0.7499, 0.6483], ["O", 0.9222, 0.0417, 0.5511], ["O", 0.9378, 0.8473, 0.742], ["O", 0.0142, 0.792, 0.9754], ["Ti", 0.324, 0.9268, 0.8258], ["O", 0.3774, 0.5124, 0.7273], ["Hf", 0.381, 0.3681, 0.1237], ["Ti", 0.2946, 0.6381, 0.0402], ["O", 0.3596, 0.2182, 0.2446], ["O", 0.0674, 0.8199, 0.4976], ["O", 0.5549, 0.0933, 0.116], ["O", 0.7501, 0.7863, 0.0202], ["O", 0.1463, 0.5546, 0.7458], ["O", 0.3568, 0.0875, 0.4422], ["O", 0.6716, 0.6212, 0.6866], ["Ti", 0.0022, 0.1922, 0.5014], ["Hf", 0.7882, 0.223, 0.7258], ["O", 0.213, 0.862, 0.7141], ["O", 0.9885, 0.3853, 0.4237], ["O", 0.123, 0.2136, 0.3679], ["Hf", 0.3219, 0.1395, 0.6313], ["O", 0.277, 0.3067, 0.6978], ["O", 0.5956, 0.1775, 0.8358], ["O", 0.9924, 0.2168, 0.0846], ["O", 0.8839, 0.1611, 0.3671], ["Hf", 0.2896, 0.6744, 0.7053], ["Ti", 0.6709, 0.3966, 0.2272], ["O", 0.1649, 0.9167, 0.2905], ["O", 0.3647, 0.5386, 0.1983], ["O", 0.2656, 0.4075, 0.4528], ["O", 0.8996, 0.6135, 0.746], ["O", 0.2765, 0.9219, 0.9802], ["Ti", 0.7835, 0.6275, 0.0822], ["O", 0.8037, 0.0567, 0.8091], ["Hf", 0.4862, 0.672, 0.2467], ["O", 0.1442, 0.0986, 0.577], ["Ti", 0.6336, 0.9563, 0.1049], ["O", 0.8391, 0.7019, 0.2489], ["O", 0.6653, 0.5851, 0.9344], ["O", 0.4912, 0.5055, 0.5107], ["O", 0.7834, 0.3244, 0.8878], ["O", 0.4327, 0.7774, 0.7877], ["Hf", 0.1357, 0.8887, 0.0997], ["Hf", 0.8946, 0.9366, 0.9278], ["Ti", 0.4727, 0.2145, 0.3854], ["Hf", 0.6529, 0.2175, 0.003], ["O", 0.2329, 0.7042, 0.8975], ["Hf", 0.2435, 0.4165, 0.8485], ["O", 0.9638, 0.9645, 0.1144], ["O", 0.3606, 0.4936, 0.9721], ["O", 0.0818, 0.3195, 0.8937], ["O", 0.9414, 0.2632, 0.6372], ["O", 0.0914, 0.5799, 0.3446], ["Hf", 0.1933, 0.74, 0.375], ["O", 0.4539, 0.7141, 0.0511], ["Hf", 0.0418, 0.6428, 0.8742], ["O", 0.1301, 0.5268, 0.9912]]}, "structure_after_r2scan": {"lattice_angstrom": [[11.119, 0.141, -0.119], [0.141, 10.811, 0.292], [-0.119, 0.292, 10.788]], "sites_fractional": [["O", 0.6911, 0.1054, 0.6189], ["Ti", 0.7236, 0.7876, 0.3377], ["O", 0.7526, 0.9691, 0.2759], ["O", 0.2423, 0.088, 0.805], ["Hf", 0.1525, 0.1627, 0.9495], ["Ti", 0.1379, 0.388, 0.3429], ["O", 0.7269, 0.3915, 0.6629], ["Hf", 0.2335, 0.0875, 0.2997], ["O", 0.5909, 0.1284, 0.3898], ["O", 0.7498, 0.4356, 0.3809], ["Hf", 0.8849, 0.1242, 0.1908], ["O", 0.5774, 0.9311, 0.9484], ["O", 0.5968, 0.824, 0.2145], ["O", 0.6572, 0.5598, 0.169], ["O", 0.1881, 0.0848, 0.1188], ["Hf", 0.748, 0.049, 0.4507], ["Hf", 0.7686, 0.5009, 0.8142], ["Hf", 0.6673, 0.5212, 0.5259], ["O", 0.8995, 0.4879, 0.1823], ["Hf", 0.6108, 0.0131, 0.7663], ["O", 0.3761, 0.7546, 0.3377], ["O", 0.8301, 0.6363, 0.496], ["O", 0.7699, 0.064, 0.0487], ["Hf", 0.9117, 0.5383, 0.3638], ["O", 0.0486, 0.0141, 0.9265], ["O", 0.6875, 0.837, 0.7633], ["O", 0.7372, 0.862, 0.4963], ["O", 0.1982, 0.7216, 0.1543], ["O", 0.4357, 0.0215, 0.7188], ["O", 0.4419, 0.2669, 0.5622], ["O", 0.6169, 0.6655, 0.3877], ["O", 0.5484, 0.3607, 0.0666], ["Hf", 0.016, 0.411, 0.0549], ["O", 0.2974, 0.2805, 0.9748], ["O", 0.1617, 0.3883, 0.1746], ["O", 0.5231, 0.3643, 0.304], ["O", 0.7519, 0.2694, 0.1644], ["O", 0.2801, 0.6173, 0.5241], ["O", 0.8978, 0.5503, 0.9614], ["Ti", 0.3581, 0.4422, 0.5718], ["Hf", 0.0661, 0.9197, 0.6055], ["Hf", 0.5745, 0.7494, 0.906], ["Hf", 0.804, 0.7511, 0.6484], ["O", 0.9242, 0.0207, 0.5315], ["O", 0.9612, 0.8238, 0.7293], ["O", 0.0097, 0.7868, 0.989], ["Ti", 0.318, 0.9217, 0.8306], ["O", 0.3751, 0.5157, 0.7296], ["Hf", 0.3766, 0.3694, 0.1229], ["Ti", 0.2922, 0.6458, 0.0327], ["O", 0.3572, 0.2158, 0.2452], ["O", 0.0947, 0.7991, 0.4862], ["O", 0.5529, 0.1005, 0.1132], ["O", 0.7641, 0.7883, 0.0229], ["O", 0.1476, 0.5785, 0.7398], ["O", 0.345, 0.0917, 0.4533], ["O", 0.6735, 0.6216, 0.6809], ["Ti", 0.9934, 0.1882, 0.4969], ["Hf", 0.7873, 0.2183, 0.7353], ["O", 0.2289, 0.8711, 0.6883], ["O", 0.9936, 0.3746, 0.4348], ["O", 0.1031, 0.2005, 0.3456], ["Hf", 0.3088, 0.1493, 0.6338], ["O", 0.261, 0.3218, 0.6883], ["O", 0.6103, 0.1808, 0.8351], ["O", 0.9882, 0.2279, 0.0852], ["O", 0.8639, 0.1719, 0.3694], ["Hf", 0.291, 0.682, 0.6947], ["Ti", 0.6639, 0.3958, 0.2349], ["O", 0.1806, 0.9099, 0.2856], ["O", 0.3664, 0.5401, 0.1952], ["O", 0.2727, 0.3818, 0.4303], ["O", 0.898, 0.6034, 0.7405], ["O", 0.2894, 0.9261, 0.9896], ["Ti", 0.7931, 0.6258, 0.0868], ["O", 0.8122, 0.0446, 0.8198], ["Hf", 0.4891, 0.6678, 0.2417], ["O", 0.1352, 0.0982, 0.5698], ["Ti", 0.6382, 0.9655, 0.115], ["O", 0.8362, 0.6991, 0.2526], ["O", 0.672, 0.5904, 0.9358], ["O", 0.4971, 0.4934, 0.5137], ["O", 0.7862, 0.3227, 0.8961], ["O", 0.4356, 0.7769, 0.7874], ["Hf", 0.1352, 0.8981, 0.095], ["Hf", 0.89, 0.9372, 0.9585], ["Ti", 0.4589, 0.2191, 0.3984], ["Hf", 0.6511, 0.229, 0.0066], ["O", 0.2322, 0.7307, 0.8856], ["Hf", 0.2389, 0.4261, 0.8432], ["O", 0.9634, 0.9642, 0.1412], ["O", 0.3536, 0.502, 0.9685], ["O", 0.0792, 0.3314, 0.8886], ["O", 0.9348, 0.2386, 0.6401], ["O", 0.0917, 0.5677, 0.3439], ["Hf", 0.2044, 0.7214, 0.36], ["O", 0.4523, 0.7155, 0.0481], ["Hf", 0.0337, 0.6621, 0.8598], ["O", 0.1317, 0.5403, 0.9795]]}, "run_times": ["r²SCAN and HSE06 on the channel's crystal in our DFT code (4 atoms): 11 s on 16 vCPUs (Intel Xeon).", "melt, quench and vibrations of the glass with PET-MAD, 6 runs (99 atoms): 1,071 to 1,687 s each on 4 vCPUs (AMD EPYC, Intel Xeon).", "r²SCAN relaxation of the glass in our DFT code, 6 runs (99 atoms): 210 to 593 s each on 16 vCPUs (AMD EPYC).", "levels of the glass in our DFT code, once with HSE06 and twice with dielectric-dependent PBE0, 6 runs (99 atoms): 359 to 707 s each on 16 vCPUs (AMD EPYC, Intel Xeon).", "melt and quench of the insulator on the channel with PET-MAD, 10 runs (285 atoms): 760 to 2,083 s each on 16 vCPUs (AMD EPYC, Intel Xeon).", "r²SCAN relaxation of the stack in our DFT code, 10 runs (375 atoms): 418 to 1,786 s each on 16 vCPUs (AMD EPYC, Intel Xeon)."]}